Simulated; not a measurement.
{"property": "capture of carriers at a defect's level", "host": "crystalline InGaZnO₄, with Ga and Zn ordered in rows", "formula": "InGaZnO4", "space_group": "P2/m", "defect": "Rh on a site of Ga", "symbol": "Rh_Ga", "level": "(+2/+1)", "series": ["Capture at the levels of Rh_Ga in crystalline InGaZnO₄, with Ga and Zn ordered in rows", "Capture at the (+2/+1) level of Rh_Ga in crystalline InGaZnO₄, with Ga and Zn ordered in rows, alone and with a neighbouring defect", "Capture at the (+2/+1) level of defects on a site of Ga in crystalline InGaZnO₄, with Ga and Zn ordered in rows", "Capture at the (+2/+1) level of Rh on a cation's site, in several hosts"], "method": "Every value is calculated by DFT, and not measured, in our plane-wave PAW DFT code. Each is under its method's name: the screened hybrid HSE06; DD-r²SCAN, which is r²SCAN with a share of 1/ε∞ = 0.247 of unscreened exact exchange; the middle-range hybrid HISS; or plain r²SCAN, whose gap is too narrow. The cell has 168 sites, on r²SCAN's lattice, with one mean-value k-point and smooth cutoffs centred on 510 eV (HSE06 and HISS) and 540 eV (DD-r²SCAN and r²SCAN). Each charge's start came from a search of many sites, shapes and spins in r²SCAN and HSE06. HSE06 relaxed those starts. To find two states that a downhill path joins, one charge's structure is then given the other charge and relaxed. Each method relaxed both states at those spins, and followed each along the line through the minima, with closed shells kept unpolarised. Lower electronic states were searched for at both minima's structures, and not at the other points. The points take a looser SCF tolerance than the default, which moved a test's energy by under 0.2 meV. Where the carrier leaves its orbital on the defect, the difference of the two curves is extended as a straight line. Levels have Kumagai and Oba's correction (Phys. Rev. B 89, 195205), and count from that method's own band edges. The ions beyond the cell are added, as a second vibration that a point charge displaces, to the relaxation energies, Huang–Rhys factors, light, barriers and cross-sections. Cross-sections follow Alkauskas, Yan and Van de Walle (Phys. Rev. B 90, 075202), on each method's anharmonic curves. All take HSE06's electron–phonon coupling with the bands within 26 meV of the edge, uncorrected for the cell's charge, and a point charge's Sommerfeld factor at HSE06's harmonic mean mass. That analysis is by our own code. There is no spin–orbit coupling, dispersion term, vibrational entropy or narrowing of the gap by vibrations.", "lab_check": {"result": "This kind missed most of the marks that were set before it was compared with measurements. Only its levels passed. The figures are HSE06's, mostly for Si, Ge and GaN, and no gate oxide or silicon nitride was checked.", "levels": "Passed in HSE06 and DD-r²SCAN, and missed in the other two. 55 of 57 were found, and missed by 0.13 eV on average (10% of the gap), and by up to 0.67. DD-r²SCAN's missed by 0.13, HISS's by 0.18 and r²SCAN's by 0.28. Differences within a host missed by 0.14 eV, which is 90% of their mean size, though those over 0.2 eV had the right sign in 93% of pairs. The only three in oxides (Ga₂O₃ and ZnO) were all about 0.4 eV too shallow (34 to 71% of their depth). HSE06's gaps of GaN and AlN are 8% too narrow, and the other hybrids' 5 to 16% too wide. Oxides' gaps may be further off.", "relaxation_energies": "Missed. 20 were too large by 0.17 eV on average (53% of the measured mean), as an offset and not a factor, and the other hybrids' were larger still. In GaN about 0.07 eV of that comes from how the measured ones are defined. Changes within a host were good to 28%, and those over 0.1 eV had the right sign in 96% of pairs. Ten phonon energies were 37% too low, largely as they leave out the ions beyond the cell.", "light": "Missed. All 16 energies were too low, by 0.45 eV on average (17%; DD-r²SCAN's missed by 12% and HISS's by 11%) and by up to 1.3 in ZnO, though changes over 0.2 eV within a host all had the right sign. Ten widths in GaN were within 11% on average, but their order was unreliable.", "cross_sections": "Missed badly. 30 of 44 got a value. The 16 that release under three times their relaxation energy were off by a median factor of 10, and by up to 10⁵. The other 14 were off by a median factor of about 6,000, and by up to 10¹⁰ or more, nearly all too low, as were all 7 at attractive centres.", "barriers": "Missed. The cross-sections' own had a value for only 11, which missed by 0.02 eV on average, or as much as their size. Of the 16 classical barriers on the curves, 8 were under 0.1 eV, and the rest were 0.12 to 2.3 eV. So a high barrier or a small cross-section here doesn't show that the real capture is slow."}, "known_error": "A random sample, of 69 levels of 25 defects, was repeated in HSE06 in a cell about twice as large, at one k-point. In gaps over 2 eV the levels moved by 0.3% of the gap on average, the relaxation energies by 1.5% of their mean and the barriers by 5% of theirs. In narrower gaps those were 1.3%, 7% and 27%, the last mostly in a few cases. Cross-sections typically moved under twofold, but at worst by over 10⁵ (in Ge). By the later, fuller set of those repeats, about one in nine distances between the minima, and one in seven Huang–Rhys factors, moved by 10% or more. Searching 26 crossings in all coordinates changed their barriers by about 20% of their mean, and lowered 5 by over 0.1 eV. In a small cell, VASP's HSE06 repeated 172 sums of the two relaxation energies to 0.3% of their mean in the wider gaps, and to 0.5% in the narrower. In one more it ended in another electronic state, and was 55% higher. A barrier that rests on an extended curve is rough. Searching 47 defects again, with three times the random moves, found a state that was over 0.1 eV lower at 5 of their 154 stable charges (3%), all in oxides.", "definitions": "Q is the mass-weighted distance along the straight line from the higher charge's minimum (x = 0) to the lower's (x = 1). A charge's relaxation energy is its energy at the other's structure above its own minimum. Its phonon energy is from the cell's curvature along Q about that minimum, and its Huang–Rhys factor counts the phonons in its relaxation. A barrier on the curves is the least classical energy at which the two states meet, with the carrier at its band's edge. Tunnelling or a crossing off the line can make a real activation energy far lower, and a repulsive centre's field adds to it. Marcus's is (released − λ)²/4λ, for the mean relaxation energy λ, where the two are within twofold. A capture is inverted if it releases more than the final charge's relaxation energy. Light's energies are vertical ones, between the level and that band's edge. They're given where they lie in the gap and both charges keep the carrier on the defect, and don't show that it glows. A width is at half height, for a Gaussian. It takes one vibration along the line for all those in the cell, and so is narrower than they would give wherever soft and stiff ones both take part. A cross-section is for direct capture by many phonons alone, into one final structure, and is the coefficient over √(3kT/m), with the density-of-states mass. It leaves out capture through excited or hydrogen-like states, other vibrations, Auger capture and light, so a real one can be far larger. The carrier is taken to be in its band, though many oxides trap holes by themselves. A host's atom between the sites, with an empty site beside it, has sometimes just swung aside by about 1 Å, with its bonds whole. A small v is a vacancy.", "notes_with_values_in_HSE06_unless_they_name_another_method": ["Some of these results are doubtful; see the notes after them."], "band_gap_eV": {"HSE06": 3.02, "DD-r²SCAN": 4.08, "HISS": 4.04, "r²SCAN": 1.79}, "level_above_valence_band_eV": {"HSE06": 0.61, "DD-r²SCAN": 0.99, "HISS": 0.85, "r²SCAN": -0.03}, "distance_between_the_minima_u½Å": {"HSE06": 2.58, "DD-r²SCAN": 2.6, "HISS": 2.62, "r²SCAN": 2.45}, "longest_move_of_an_atom_Å": {"HSE06": 0.17, "DD-r²SCAN": 0.17, "HISS": 0.17, "r²SCAN": 0.16}, "part_of_each_relaxation_energy_from_ions_beyond_the_cell_eV": 0.26, "states": [{"charge": 2, "net_spin_μB": 0, "structure_in_HSE06": "One Rh lies on a 5-fold site of Ga, with 5 O at 1.78 to 2.05 Å.", "relaxation_energy_eV": {"HSE06": 1.01, "DD-r²SCAN": 1.09, "HISS": 1.18, "r²SCAN": 0.68}, "phonon_energy_meV": {"HSE06": 32, "DD-r²SCAN": 33, "HISS": 34, "r²SCAN": 27}, "Huang_Rhys_factor": {"HSE06": 27.0, "DD-r²SCAN": 29.0, "HISS": 31.0, "r²SCAN": 19.0}}, {"charge": 1, "net_spin_μB": 1, "structure_in_HSE06": "One Rh lies on a 5-fold site of Ga, with 5 O at 1.86 to 2.05 Å.", "relaxation_energy_eV": {"HSE06": 1.2, "DD-r²SCAN": 1.28, "HISS": 1.37, "r²SCAN": 0.93}, "phonon_energy_meV": {"HSE06": 35, "DD-r²SCAN": 36, "HISS": 37, "r²SCAN": 31}, "Huang_Rhys_factor": {"HSE06": 31.0, "DD-r²SCAN": 32.0, "HISS": 34.0, "r²SCAN": 25.0}}], "electron_capture": {"reaction": "Rh_Ga(+2) + e⁻ → Rh_Ga(+1)", "centre": "attractive", "energy_released_eV": {"HSE06": 2.41, "DD-r²SCAN": 3.1, "HISS": 3.19, "r²SCAN": 1.82}, "barrier_rests_on_an_extended_curve_in": "HSE06, DD-r²SCAN, HISS and r²SCAN", "Marcus's_barrier_eV": {"HSE06": 0.38, "DD-r²SCAN": 0.77, "HISS": 0.72, "r²SCAN": 0.32}, "emitted_light_eV": {"HSE06": 1.21, "DD-r²SCAN": 1.81, "HISS": 1.82, "r²SCAN": 0.89}, "its_width_at_0_K_eV": {"HSE06": 0.54, "DD-r²SCAN": 0.56, "HISS": 0.58, "r²SCAN": 0.48}, "doubts_on_the_cross_section": "The coupling along the line is very weak, as it is where symmetry forbids it, so other vibrations, or a band just past the edge, may carry the capture. With the coupling at Rh_Ga(+2) instead, HSE06 gives 7.2e-21 cm². An attractive centre often captures much faster through its hydrogen-like states.", "direct_multiphonon_cross_section_at_300_K_cm²": {"HSE06": 3.2e-19, "DD-r²SCAN": 1.6e-22, "HISS": 3.6e-22, "r²SCAN": 3.8e-18}, "its_range_among_the_hybrids_in_decades": 3.3, "in_HSE06": {"coupling_eV_per_u½Å": 0.0021, "coupling_taken_at": "Rh_Ga(+1)", "Sommerfeld_factor_at_300_K": 14.0, "coefficient_at_300_K_cm³_per_s": 7.6e-12, "cross_section_cm²": {"150 K": 7.6e-20, "450 K": 1.1e-18}, "its_activation_energy_near_300_K_eV": 0.08}}, "hole_capture": {"reaction": "Rh_Ga(+1) + h⁺ → Rh_Ga(+2)", "centre": "repulsive", "energy_released_eV": {"HSE06": 0.61, "DD-r²SCAN": 0.99, "HISS": 0.85, "r²SCAN": -0.03}, "barrier_on_the_curves_eV": {"HSE06": 0.05, "DD-r²SCAN": 0.0, "HISS": 0.03}, "Marcus's_barrier_eV": {"HSE06": 0.05, "DD-r²SCAN": 0.01, "HISS": 0.04, "r²SCAN": 0.22}, "absorbed_light_that_frees_the_carrier_eV": {"HSE06": 1.81, "DD-r²SCAN": 2.27, "HISS": 2.22, "r²SCAN": 0.9}, "direct_multiphonon_cross_section_at_300_K_cm²": {"HSE06": 3e-19, "DD-r²SCAN": 1.6e-18, "HISS": 5.7e-19, "r²SCAN": 2.1e-22}, "its_range_among_the_hybrids_in_decades": 0.7, "in_HSE06": {"coupling_eV_per_u½Å": 0.011, "coupling_taken_at": "Rh_Ga(+2)", "Sommerfeld_factor_at_300_K": 0.00055, "coefficient_at_300_K_cm³_per_s": 2.4e-12, "cross_section_cm²": {"150 K": 2.1e-20, "450 K": 1e-18}, "its_activation_energy_near_300_K_eV": 0.09}}, "agreement_between_methods": {"the_level_lies": {"in the gap's lower half": "HSE06, DD-r²SCAN and HISS", "outside the gap": "r²SCAN"}, "the_lower_barrier_on_the_curves_is": {"the hole's": "HSE06, DD-r²SCAN and HISS", "neither, within 0.05 eV or both too high": "r²SCAN"}, "the_electron's_capture_is": {"inverted": "HSE06, DD-r²SCAN, HISS and r²SCAN"}, "the_hole's_capture_is": {"not inverted": "HSE06, DD-r²SCAN, HISS and r²SCAN"}, "range_of_λ_among_the_hybrids_as_percent_of_its_mean": 15}, "atoms_in_HSE06": {"orbital_that_takes_the_carrier": "By Löwdin's projections at x = 0.5 and one k-point, which can make like atoms differ, it has 47% on Rh1 (mostly d), 14% on O3 (mostly p), 14% on O2 (mostly p) and 12% on O1 (mostly p), and 1% on the half of the atoms that is furthest from the defect.", "bonds_and_near_distances_that_change_most_Å_from_+2_to_+1": ["Ga1–O1 2.456 → 2.271", "Ga3–O2 2.038 → 1.892", "O3–Ga2 2.034 → 1.892", "O2–Rh1 1.827 → 1.929", "O3–Rh1 1.829 → 1.930", "Ga3–O6 2.100 → 2.191"], "columns": "atom | place at x = 0, in Å from the defect's middle | move to x = 1, in Å | moments at x = 0 and 1, in μB | Bader charges likewise", "nearest_atoms": ["Rh1 | 0.00 0.00 0.00 | -0.07 -0.04 -0.02 | 0.00 0.64 | 1.81 1.64", "O1 | 1.53 0.90 -0.11 | -0.02 -0.01 -0.11 | 0.00 0.10 | -0.96 -1.04", "O2 | -1.56 0.94 -0.14 | -0.07 0.15 -0.03 | 0.00 0.09 | -1.03 -1.16", "O3 | 0.03 -1.82 -0.13 | 0.09 -0.14 -0.04 | 0.00 0.09 | -1.04 -1.17", "O4 | -0.02 -0.01 1.96 | -0.03 -0.02 0.00 | 0.00 0.00 | -1.16 -1.19", "O5 | 0.06 0.03 -2.04 | -0.06 -0.04 -0.02 | 0.00 -0.01 | -1.21 -1.22", "Ga1 | 1.65 0.95 -2.56 | -0.03 -0.02 0.07 | 0.00 0.00 | 1.97 1.98", "Ga2 | 1.74 -2.91 0.05 | -0.01 -0.01 0.01 | 0.00 0.01 | 1.99 1.99", "Ga3 | -1.65 2.97 0.04 | -0.01 0.00 0.02 | 0.00 0.01 | 1.99 1.99", "O6 | -1.62 2.84 -2.06 | 0.00 0.06 -0.08 | 0.00 0.01 | -1.32 -1.33"]}, "curves_in_HSE06": {"columns": "x | Q in u½Å | the cell's energy in eV above its own minimum, of Rh_Ga(+2) | of Rh_Ga(+1). Brackets mark a point that the curve leaves out, as one charge's electrons are changing their state there or before it, and a dash one that wasn't obtained.", "points": ["-1.74 | -4.51 | 2.604 | –", "-1.29 | -3.33 | 1.405 | –", "-0.85 | -2.21 | 0.606 | (2.830)", "-0.42 | -1.09 | 0.146 | (1.870)", "0.00 | 0.00 | 0.000 | 0.939", "0.25 | 0.65 | 0.049 | 0.531", "0.50 | 1.29 | 0.195 | 0.238", "0.75 | 1.94 | 0.430 | 0.060", "1.00 | 2.58 | 0.748 | 0.000", "1.38 | 3.57 | 1.367 | 0.143", "1.78 | 4.61 | (2.107) | 0.604", "2.19 | 5.66 | (2.890) | 1.404", "2.61 | 6.75 | – | 2.597"]}, "host_crystal": {"primitive_cell_Å": ["6.6346 0.0248 0.0275", "-1.6479 2.8543 0.0000", "1.6985 0.9806 8.6074"], "supercell_matrix": [[-2, -3, 1], [0, 3, -1], [-1, -3, -1]], "nearest_image_Å": 13.2, "means_over_directions_in_r²SCAN": {"optical_permittivity": 4.05, "static_permittivity": 11.9, "mean_longitudinal_optical_phonon_meV": 70}, "masses_of_one_band_and_valley_in_HSE06": {"electron": {"density_of_states": 0.25, "harmonic_mean": 0.25}, "hole": {"density_of_states": 2.1, "harmonic_mean": 1.7}}}, "notes_on_the_results": {"notes_with_values_in_HSE06_unless_they_name_another_method": ["At the other charge's structure Rh_Ga(+2) has a lower electronic state than the one whose values are given: by 0.07 eV in DD-r²SCAN (net spin 0 μB) and 0.11 eV in r²SCAN (net spin 2 μB).", "In r²SCAN the level lies outside the gap, so one of the two charges would give up its carrier to a band."]}, "run_times": ["HSE06 relaxation and search for lower electronic states in our DFT code, 3 runs (168 atoms): 35 to 47 s each on one H200.", "HSE06 in our DFT code: both charges' relaxations, the points of both curves, and the searches for lower electronic states (168 atoms): 335 s on one H200.", "HSE06 relaxation of the perfect supercell, and band edges in the primitive cell, in our DFT code (168 atoms): 20 s on one H200.", "HSE06 electron–phonon couplings with the band edges in our DFT code (168 atoms): 153 s on one H200.", "DD-r²SCAN in our DFT code: both charges' relaxations, the points of both curves, and the searches for lower electronic states (168 atoms): 458 s on one H200.", "DD-r²SCAN relaxation of the perfect supercell, and band edges in the primitive cell, in our DFT code (168 atoms): 27 s on one H200.", "HISS in our DFT code: both charges' relaxations, the points of both curves, and the searches for lower electronic states (168 atoms): 525 s on one H200.", "HISS relaxation of the perfect supercell, and band edges in the primitive cell, in our DFT code (168 atoms): 41 s on one H200.", "r²SCAN in our DFT code: both charges' relaxations, the points of both curves, and the searches for lower electronic states (168 atoms): 1,182 s on 32 vCPUs (AMD EPYC).", "r²SCAN relaxation of the perfect supercell, and band edges in the primitive cell, in our DFT code (168 atoms): 18 s on 32 vCPUs (AMD EPYC)."]}